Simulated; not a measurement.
{"formula": "AuSn2P", "space_group": "R3m", "property": "electric field gradients and quadrupole couplings", "method": {"name": "r²SCAN", "program": "dft", "known_error": "These runs use's own PAW data, which differ from the ground state's."}, "notes": ["The gradients are for atoms at rest. Vzz is the tensor's principal value of largest size. A coupling is the size of eQVzz/h, for the isotope's tabulated quadrupole moment Q (Stone, IAEA, INDC(NDS)-0833, 2021). A site's number counts its element's sites in the structure's order.", "Spin–orbit coupling is left out, which can move the gradients at and beside Au and Sn. In our tests it moved some heavy elements' by next to nothing, and Bi's in Bi₂Se₃ by over half."], "caution": "Some of these results are doubtful; see the notes after them.", "structure": {"cell": {"a": 3.794, "c": 21.604}, "sites": [["Au", "3a", 0, 0, 0], ["Sn", "3a", 0, 0, 0.2415], ["Sn", "3a", 0, 0, 0.4183], ["P", "3a", 0, 0, 0.8302]], "relaxed_in": "r²SCAN", "starting_structure": "a calculated one from the Alexandria database"}, "values": {"sites": {"Au": {"Vzz_1e21_V_per_m2": -9.58, "asymmetry": 0.0, "Vzz_axis": "along c", "isotope": "197Au", "quadrupole_coupling_size_MHz": 127, "highest_NQR_line_MHz": 63.3}, "Sn1": {"Vzz_1e21_V_per_m2": -4.84, "asymmetry": 0.0}, "Sn2": {"Vzz_1e21_V_per_m2": -2.15, "asymmetry": 0.0}, "P": {"Vzz_1e21_V_per_m2": 1.39, "asymmetry": 0.0}}}, "ground_state": {"method": "r²SCAN", "program": "dft", "energy_above_hull_meV_per_atom": 122, "magnetic_order": "none"}, "notes_on_the_results": {"notes": ["By Löwdin's projections in the DFT code, Au's d orbitals hold 9.67 electrons, and dxy + dx²−y² − (dxz + dyz)/2 − dz² is +0.05, with z along the axis of Vzz. These counts move charge from anions to cations, so they compare only between sites with like neighbours, and to about 0.03 electron. A positive imbalance makes Vzz more positive, but uneven p orbitals, which aren't counted, often outweigh it.", "The gradient at Au is less sure than the known error says. Those of linear gold(I) were 11 to 38% too small, and those of square-planar gold(III) up to 1.9 mm/s off, most of all where the measured one is near zero.", "At Sn1, Sn2 and P, a coarser mesh of k-points may change the gradient by up to a quarter, or by 0.04 × 10²¹ V/m² where it is small.", "The remaining notes are on the crystal's structure and ground state.", "Another structure of this formula, one from Alexandria in space group R-3m, lies 85 meV per atom below the crystal."]}, "run_times": {"this_property": ["r²SCAN single point with electric field gradients (4 atoms, 13,500 k-points): 6.9 min on 4 vCPUs (Intel Xeon).", "r²SCAN single point with electric field gradients on a coarser k-mesh as a check (4 atoms, 5,324 k-points): 2.5 min on 4 vCPUs (Intel Xeon).", "r²SCAN single point (4 atoms, 2,916 k-points): 51 s on 4 vCPUs (Intel Xeon).", "Together these used 41 vCPU-minutes."]}}